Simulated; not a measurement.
{"formula": "Rb2CrAgH6", "space_group": "P-3m1", "property": "orbital make-up of the electronic states", "method": {"name": "r²SCAN, with Löwdin's projections of the states", "program": "our DFT code", "known_error": "In our tests on 61 crystals, our DFT code and VASP agreed within 0.05 eV on a centre and 1 point on a share nine times in ten, but another choice of orbitals often changes a share by 10 to 60% of itself, and typically moves a centre by 0.1 eV, or by 0.3 for an early metal's d and 0.7 for a metal's p."}, "notes": ["Our DFT code projects the states on free atoms' orbitals, made orthogonal by Löwdin's method, and our own script averages over energy, so counts and shares are approximate.", "A shell's centre is the mean energy of the middle 80% of its filled states, over all its element's atoms, and its marks are the means around their 10% and 90% points. Its count includes its share of the bonds, so a formally empty shell has one too.", "Energies are from the valence-band top, and states are counted down to −12 eV, or −17 for Rb 4p and Cr 3d. A shell may have gaps between its marks, so its centre is a mean and needn't be a level. Weight in a distant band can pull a mark far out, and the centre too.", "The shares of the highest filled and the lowest empty state are means over any states that are degenerate with them. Those within 0.3 eV can differ, since a flatter band nearby can outweigh that state.", "The rest of the states lies in shells that aren't named, such as most elements' outer s, or in no orbital, as between the atoms. At the lowest empty state it is so large that the named shells are a poor description. Most metals' empty p shells aren't projected on, so their neighbours' counts and shares take in part of that weight.", "These states are calculated without spin–orbit coupling, which would split Rb 4p.", "The remaining notes are on the crystal's structure and ground state.", "r²SCAN can choose the wrong magnetic order, or give one to a crystal that really has none."], "caution": "The crystal's structure or ground state is in some doubt; see the notes after the results.", "structure": {"cell": {"a": 6.003, "c": 5.28}, "sites": [["Rb", "2d", "1/3", "2/3", 0.2379], ["Cr", "1a", 0, 0, 0], ["Ag", "1b", 0, 0, 0.5], ["H", "6i", 0.1347, 0.8653, 0.7995]], "relaxed_in": "r²SCAN", "starting_structure": "a calculated one, made by putting other elements into a structure from the Materials Project or the Crystallography Open Database and relaxing it with the learned potential PET-OMat"}, "values": {"filled_shells": {"Rb 4p": {"electrons_per_atom": 6.0, "centre_eV": -10.77, "lower_mark_eV": -10.9, "upper_mark_eV": -10.7}, "Cr 3d": {"electrons_per_atom": 4.9, "centre_eV": -1.09, "lower_mark_eV": -3.4, "upper_mark_eV": -0.3}, "Ag 4d": {"electrons_per_atom": 9.9, "centre_eV": -3.22, "lower_mark_eV": -4.3, "upper_mark_eV": -1.0}, "H 1s": {"electrons_per_atom": 1.4, "centre_eV": -2.64, "lower_mark_eV": -5.0, "upper_mark_eV": -0.3}}, "shares_within_0.3_eV_of_the_valence_band_top_percent": {"H 1s": 55, "Ag 4d": 27, "Cr 3d": 13, "the rest": 5}, "shares_within_0.3_eV_of_the_conduction_band_bottom_percent": {"Cr 3d": 57, "H 1s": 6, "Ag 4d": 1, "the rest": 36}, "shares_of_the_highest_filled_state_percent": {"H 1s": 68, "Ag 4d": 27, "the rest": 4}, "shares_of_the_lowest_empty_state_percent": {"Cr 3d": 53, "H 1s": 6, "Ag 4d": 1, "the rest": 41}}, "ground_state": {"method": "r²SCAN", "program": "our DFT code", "energy_above_hull_meV_per_atom": 47, "magnetic_order": "antiferromagnetic"}, "notes_on_the_results": {"notes": ["The highest energy at which Rb 4p holds most of the states is −10.59 eV, and the next band begins 4.35 eV above that.", "The remaining notes are on the crystal's structure and ground state.", "Without a U, the gap in r²SCAN of a compound with moments on an open d shell can be several times too narrow."]}, "run_times": {"this_property": ["Our DFT code, r²SCAN single point with density of states (20 atoms, 60 k-points, 594-point k-mesh for the density of states, spin-polarised): 83 s on 16 vCPUs (Intel Xeon)."]}}